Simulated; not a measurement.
{"formula": "Au2PdSn", "space_group": "I-4m2", "property": "plasma frequency and Fermi velocity", "method": {"name": "r²SCAN", "program": "The DFT code and BoltzTraP2 26.3.1", "known_error": "In our tests on 28 metals, its plasma frequencies missed the measured ones by 13% in the median and were mostly too high, most of all in the magnets Fe and FeSn, at 1.7 and 2.6 times the measured."}, "notes": ["BoltzTraP2 interpolated the bands from 657 irreducible k-points. The sums over the Fermi surface are at 300 K, without spin–orbit coupling. The plasma frequency is Drude's, unscreened. All electrons are taken to have one mean free path λ, which isn't calculated. Correlations that make electrons heavier are left out."], "caution": "The crystal's structure or ground state is in some doubt; see the notes after the results.", "values": {"plasma_frequency_eV": 6.41, "rms_fermi_velocity_1e5_m_per_s": 8.44, "resistivity_times_mean_free_path_1e-16_ohm_m2": 10.6, "lowest_plasma_frequency_eV": 6.32, "highest_plasma_frequency_eV": 6.45, "resistivity_times_mean_free_path_along_best_axis_1e-16_ohm_m2": 9.98, "resistivity_times_mean_free_path_along_worst_axis_1e-16_ohm_m2": 12.3}, "structure": {"cell": {"a": 4.119, "c": 8.41}, "sites": [["Au", "2a", 0, 0, 0], ["Au", "2c", 0, 0.5, 0.25], ["Pd", "2b", 0, 0, 0.5], ["Sn", "2d", 0, 0.5, 0.75]], "relaxed_in": "r²SCAN", "starting_structure": "a calculated one from the Alexandria database"}, "ground_state": {"method": "r²SCAN", "program": "dft", "energy_above_hull_meV_per_atom": 85, "magnetic_order": "none"}, "notes_on_the_results": {"notes": ["The plasma frequency is 6.45 eV in the ab plane and 6.32 along c, with a root mean square of 6.41. On their own k-mesh, these sums have 0.39 states per eV and atom at the Fermi level.", "The resistivity times λ is 9.98 × 10⁻¹⁶ Ω m² in the ab plane and 12.3 along c, with a harmonic mean of 10.6.", "The remaining notes are on the crystal's structure and ground state.", "The crystal's relaxation moved far from the starting structure."]}, "run_times": {"this_property": ["r²SCAN single point with band energies, 5 runs (4 atoms, 600 k-points): from 12 s (bands at 105 k-points) to 67 s (bands at 657 k-points) on 4 vCPUs (Intel Xeon), summing to 2.8 min.", "BoltzTraP2, band interpolation and Boltzmann transport, 3 runs (4 atoms, 4 bands): from 8 s (105 irreducible k-points) to 12 s (657 irreducible k-points) on 4 vCPUs (AMD EPYC), summing to 28 s.", "Together these used 13 vCPU-minutes."]}}